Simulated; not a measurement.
{"material": "amorphous Si₄₈Sr₃₂Sc₂₀ oxide", "family": "silicate, aluminate and oxynitride glasses", "design": {"Al": 0, "Mg": 0, "Sr": 32, "La": 0, "Y": 0, "Sc": 20, "Ta": 0, "Ti": 0, "nitrogen": 0}, "nominal_atomic_percent": {"Si": 18.61, "Sr": 12.4, "Sc": 7.75, "O": 61.24}, "method": "A learned potential (a NEP fitted to r²SCAN) cooled 16 melts of about 400 atoms from 3720 K at 7 K/ps in LAMMPS. Anions were kept from pairing in the melts, and any percentage of N in the name is of the anions. The densities and neighbours are the potential's, at 300 K, over the 16 that stayed amorphous. The mean coordination counts the anions around a cation, which lie within 2.75 Å of Sc, 2.1 Å of Si and 3.3 Å of Sr. The neighbours are counted in the same way. The rest are means over small cells, which the potential quenched faster. r²SCAN in the DFT code relaxed the atoms without spin, in a cell whose volume the potential had set, and HSE06 was run on the result. A gap lies between a cell's highest filled and lowest empty levels at Γ, so tail and defect states count. The formation energy is from the elements' crystals and O₂ and N₂ molecules, with no correction. The quench is many orders of magnitude faster than any real melt's, and the glass has no hydrogen or pores, so a deposited film may be denser or lighter. This composition may crystallise or unmix when it is really melted.", "check_against_measurements": {"summary": "This method's density was compared with 56 measurements on bulk silicate, aluminate and oxynitride glasses, of which 23 were new after the potential's last refit. It was 4% low on average and 11% low at worst, in the only glass with Ta, and a change between two glasses was off by 3.7% (root mean square). Only one glass had Ti, and every one with nitrogen also had Mg, Sr, Sc, Y or La. The number density is the same quantity over the known mean mass, so it has the same errors. No deposited film was compared, and nor was any gap, formation energy or coordination number.", "properties": {"density": {"bar": "met", "least_change_taken_as_resolved": "8%"}, "number density": {"bar": "met", "least_change_taken_as_resolved": "8%"}}}, "density_g_per_cm3": {"mean": 3.394, "standard_error": 0.009}, "atoms_per_nm3": {"mean": 69.575, "standard_error": 0.194}, "mean_coordination": {"mean": 5.358, "standard_error": 0.016}, "formation_energy_ev_per_atom": {"mean": -3.222, "standard_error": 0.007}, "r2scan_gap_ev": {"mean": 4.389, "standard_error": 0.077}, "hse06_gap_ev": {"mean": 5.487, "standard_error": 0.054}, "each_glass_density_g_per_cm3": [3.466, 3.33, 3.391, 3.384, 3.403, 3.384, 3.382, 3.374, 3.372, 3.469, 3.425, 3.38, 3.396, 3.408, 3.397, 3.345], "neighbours": {"Sc": {"O": {"number": 5.641, "distance_angstrom": 2.142}}, "Si": {"O": {"number": 4.001, "distance_angstrom": 1.637}}, "Sr": {"O": {"number": 7.218, "distance_angstrom": 2.689}}}, "small_cells": {"asked": 6, "relaxed": 5, "with_hse06": 5, "whose_relaxation_ended_early": 0, "with_crystalline_order": 0}, "run_times": ["a learned potential's quench at 7 K/ps in LAMMPS, 4 melts to a run, 4 runs (400 to 402 atoms): 3,607 to 3,643 s each on 4 vCPUs (AMD EPYC).", "a learned potential's quench of 6 small cells in LAMMPS (80 atoms): 264 s on 4 vCPUs (AMD EPYC).", "r²SCAN relaxation, 5 runs (80 atoms): 26 to 72 s each on 16 vCPUs (AMD EPYC, Intel Xeon).", "r²SCAN single point, 5 runs (80 atoms): 7 to 15 s each on 16 vCPUs (AMD EPYC).", "HSE06 single point, 5 runs (80 atoms): 17 to 23 s each on 16 vCPUs (AMD EPYC)."]}